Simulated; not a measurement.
{"reaction": "BMe2(NHEt) → BHMe2 + HN=CHMe", "what": "β-Hydride elimination from NHEt in (ethylamino)dimethylborane, in the gas", "ligands": {"Me": "methyl", "NHEt": "ethylamido"}, "about": "Each species is calculated as one uncharged molecule in vacuum, in its lowest form found, whatever its form in a real solid, liquid or vapour. Molecules are chosen to fill series, and some have never been made.", "series": ["β-Hydride elimination from NHEt in MMe2(NHEt), in the gas", "β-Hydride elimination from X in BMe2X, in the gas"], "method": {"program": "The DFT code, in Gaussian basis sets, with all electrons and scalar relativity (X2C).", "structures": "Shapes, conformers and spins were searched with the learned potential OrbMol-v2. The lowest few of each spin were then relaxed in PBE0-D3(BJ), which also gave the harmonic vibrations. That used x2c-TZVPPall on C and H, and the energies' basis on other atoms.", "energies": "Single points on those structures, each with a search for lower electronic states, in x2c-TZVPPall (quadruple zeta from K on) with added diffuse functions, and with no counterpoise correction. Open shells are unrestricted, and so is a singlet where that lowers it. Each species has the spin that is lowest in ωB97M-V, which is the main method. ωB97M(2) is a double hybrid.", "CCSD(T)": "On restricted Hartree–Fock orbitals, in x2c-TZVPPall, plus MP2's change on going to x2c-QZVPPall with added diffuse functions. Hf to Hg instead have cc-pwCVTZ-PP and cc-pwCVQZ-PP, with core potentials. The valence is correlated, with any shells just under it, and the rest is frozen. It isn't extrapolated to a complete basis.", "thermal_terms": "An ideal gas at 1 bar, of rigid rotors with PBE0-D3(BJ)'s unscaled harmonic vibrations. The entropy of modes under about 100 cm⁻¹ is damped by Grimme's formula. Only one conformer counts, so entropies and free energies of floppy molecules are rough. All the methods share these terms, and the spin–orbit shift.", "charges_and_bond_orders": "Intrinsic charges and spin populations come from the DFT code's own form of intrinsic atomic orbitals, and bond orders are Wiberg–Mayer indices in similar orbitals.", "spin_orbit_coupling": "Only degenerate radicals' first-order lowering is counted, from their PBE0 orbitals, or for a free atom from the DFT code's built-in PBE atom."}, "check_against_measurements": "This kind of step is unchecked, as the check had no such case. On 16 measured enthalpies of reductive elimination (of H2, CH4, SiH4 or a halogen, mostly from groups 13 and 14), ωB97M-V is off by a mean of 11 kJ/mol (3.7%), and passes the marks that were set beforehand.", "check_of_the_search": "Of 139 random reactions that were searched again, with 2.5 times the effort and other random starts, 0 of 263 species and 2 of 32 saddles came out over 4 kJ/mol lower. The largest fall in a barrier was 41 kJ/mol (13%). The reaction enthalpies moved by a mean of 0.1 kJ/mol (0.04%). That leaves out 1 whose repeat hadn't ended.", "products_less_reactants": {"enthalpy_at_298_K_kJ_per_mol": {"ωB97M-V": 225.0, "PBE0-D3(BJ)": 235.8, "r²SCAN-D4": 227.0, "ωB97M(2)": 227.1, "CCSD(T)": 224.0}, "agreement": "The 5 values agree on its sign. They span 12 kJ/mol, or 5% of ωB97M-V's.", "its_parts_kJ_per_mol": {"ωB97M-V electronic energy": 244.5, "spin–orbit shift": 0.0, "PBE0-D3(BJ) zero-point energy": -22.7, "heating to 298 K": 3.2}, "PBE0-D3(BJ)_entropy_at_298_K_J_per_mol_K": 170, "ωB97M-V_Gibbs_energy_at_1_bar_kJ_per_mol": {"298 K": 174, "500 K": 138, "700 K": 103}, "D3(BJ)_dispersion's_part_of_PBE0's_value_kJ_per_mol": 9.9}, "barrier": {"path": "One step, in the reactant's spin, in which a hydrogen moves from the ligand's β carbon to the centre, through a four-membered ring. No other mechanism was searched, and one may be faster.", "search": "It's the lowest found in 16 tries with the learned potential OrbMol-v2, refined in PBE0-D3(BJ). It was followed downhill to both sides in PBE0-D3(BJ) too.", "check_against_measurements": "This reaction counts as unchecked, as the check had too few cases like it. A check on 9 measured activation energies (of β-hydride elimination from alkyls of B, Al and Ga, and of the decay of SiH4, Si2H6 and GeH4) missed its marks, as only 5 gave a saddle in PBE0. With ωB97M-V added for such saddles, 9 of the same cases give one, and ωB97M-V is off by a mean of 10 kJ/mol (6.3%), and most on Si2H6, whose saddle lies under its products. Its changes between like molecules are 83% off, and too few are clear for a verdict.", "from_the_separate_reactants_to_the_saddle_without_tunnelling": {"enthalpy_at_298_K_kJ_per_mol": {"ωB97M-V": 229.2, "PBE0-D3(BJ)": 226.1, "r²SCAN-D4": 217.8, "ωB97M(2)": 231.4, "CCSD(T)": 231.1}, "agreement": "The 5 values agree on its sign. They span 14 kJ/mol, or 6% of ωB97M-V's.", "its_parts_kJ_per_mol": {"ωB97M-V electronic energy": 242.2, "spin–orbit shift": 0.0, "PBE0-D3(BJ) zero-point energy": -11.1, "heating to 298 K": -2.0}, "PBE0-D3(BJ)_entropy_at_298_K_J_per_mol_K": -17, "ωB97M-V_Gibbs_energy_at_1_bar_kJ_per_mol": {"298 K": 234, "500 K": 236, "700 K": 238}, "D3(BJ)_dispersion's_part_of_PBE0's_value_kJ_per_mol": -2.2}, "saddle_in_PBE0-D3(BJ)": {"imaginary_wavenumber_cm⁻¹": 213, "breaking": [{"bond": "C–H", "length_Å": 2.011, "order": 0.07}, {"bond": "B–N", "length_Å": 1.733, "order": 0.58}], "forming": [{"bond": "B–H", "length_Å": 1.252, "order": 0.81}], "moving_hydrogen's_intrinsic_charge_e": -0.02, "centre's_intrinsic_charge_e": 0.08, "atoms_Å": "B 0.000 0.000 0.000; C 0.715 -1.353 -0.486; H 1.611 -1.616 0.084; H 0.992 -1.302 -1.544; H 0.016 -2.186 -0.370; C -1.297 0.543 -0.744; H -1.123 0.636 -1.820; H -1.625 1.524 -0.387; H -2.141 -0.139 -0.603; C 1.984 1.373 2.189; C 1.038 1.497 1.053; N 1.267 1.168 -0.182; H 2.795 0.681 1.966; H 2.407 2.361 2.397; H 1.461 1.050 3.089; H -0.171 -0.100 1.236; H 0.120 2.051 1.239; H 2.159 0.694 -0.286"}}, "rates": {"method": "Transition-state theory for this one path, with no tunnelling or recrossing. It's capped where the step or its reverse would outrun the collisions of hard spheres 5 Å across. It's the forward rate alone, in the high-pressure limit, so a small molecule at a reactor's pressure can be far slower, and a surface far faster. The rates aren't checked against measurements, and an error of 10 kJ/mol changes one 8-fold at 300 °C. The methods share their entropies, whose error can be tenfold too, and isn't in the spread.", "200 °C": {"log10_of_the_rate_per_s": {"ωB97M-V": -13.0, "PBE0-D3(BJ)": -12.7, "r²SCAN-D4": -11.8, "ωB97M(2)": -13.3, "CCSD(T)": -13.3}, "spread_across_methods_in_powers_of_ten": 1.5, "in_ωB97M-V": {"set_by": "the saddle", "ΔH_kJ_per_mol": 229, "log10_of_the_prefactor_of_exp(−ΔH/RT)_per_s": 12.2}}, "300 °C": {"log10_of_the_rate_per_s": {"ωB97M-V": -8.5, "PBE0-D3(BJ)": -8.2, "r²SCAN-D4": -7.5, "ωB97M(2)": -8.7, "CCSD(T)": -8.7}, "spread_across_methods_in_powers_of_ten": 1.2, "in_ωB97M-V": {"set_by": "the saddle", "ΔH_kJ_per_mol": 228, "log10_of_the_prefactor_of_exp(−ΔH/RT)_per_s": 12.3}}, "400 °C": {"log10_of_the_rate_per_s": {"ωB97M-V": -5.3, "PBE0-D3(BJ)": -5.0, "r²SCAN-D4": -4.4, "ωB97M(2)": -5.5, "CCSD(T)": -5.4}, "spread_across_methods_in_powers_of_ten": 1.1, "in_ωB97M-V": {"set_by": "the saddle", "ΔH_kJ_per_mol": 228, "log10_of_the_prefactor_of_exp(−ΔH/RT)_per_s": 12.4}}}, "species": [{"species": "BMe2(NHEt)", "name": "(ethylamino)dimethylborane", "formula": "C4H12BN", "spin": "singlet", "starts_relaxed": {"by the learned potential": 32, "by DFT, until clearly higher": 1}, "in_PBE0-D3(BJ)": {"bonds_to_the_centre": [{"ligand": "Me", "count": 2, "distances_Å": {"B–C": 1.577}, "bond_order": 1.0, "relaxed_force_constant_N_per_m": 362, "ligand's_intrinsic_charge_e": -0.16}, {"ligand": "NHEt", "count": 1, "distances_Å": {"B–N": 1.399}, "bond_order": 1.37, "relaxed_force_constant_N_per_m": 631, "ligand's_intrinsic_charge_e": -0.02}], "angles_degrees": {"C–B–C": [121], "C–B–N": [119, 121]}, "centre's_charge_e": {"intrinsic": 0.34, "Bader": 2.06}, "dipole_moment_D": 1.33, "highest_filled_level_eV": -7.32, "orbital_gap_eV": 7.1, "zero_point_energy_kJ_per_mol": 424.5, "entropy_at_298_K_J_per_mol_K": 381, "strongest_harmonic_infrared_bands_[cm⁻¹,km/mol]": [[1337, 95], [1360, 94], [1550, 197], [3029, 62], [3125, 99]], "atoms_Å": "B 0.000 0.000 0.000; C 0.530 -1.077 -1.023; H 1.402 -1.639 -0.677; H 0.794 -0.601 -1.973; H -0.258 -1.798 -1.265; C -1.292 0.853 -0.325; H -1.589 0.766 -1.371; H -1.173 1.916 -0.101; H -2.141 0.506 0.275; C 1.452 2.180 2.428; C 0.396 1.098 2.279; N 0.686 0.175 1.207; H 2.434 1.743 2.625; H 1.527 2.771 1.513; H 1.212 2.850 3.256; H 0.296 0.552 3.224; H -0.576 1.552 2.082; H 1.506 -0.387 1.372"}}, {"species": "BHMe2", "name": "dimethylborane", "formula": "C2H7B", "spin": "singlet", "starts_relaxed": {"by the learned potential": 16, "by DFT, until clearly higher": 1}, "in_PBE0-D3(BJ)": {"bonds_to_the_centre": [{"ligand": "H", "count": 1, "distances_Å": {"B–H": 1.204}, "bond_order": 0.96, "relaxed_force_constant_N_per_m": 354, "ligand's_intrinsic_charge_e": 0.0}, {"ligand": "Me", "count": 2, "distances_Å": {"B–C": 1.557}, "bond_order": 1.06, "relaxed_force_constant_N_per_m": 380, "ligand's_intrinsic_charge_e": -0.13}], "angles_degrees": {"C–B–C": [123], "C–B–H": [118]}, "centre's_charge_e": {"intrinsic": 0.25, "Bader": 1.98}, "dipole_moment_D": 0.44, "highest_filled_level_eV": -8.64, "orbital_gap_eV": 8.03, "zero_point_energy_kJ_per_mol": 221.5, "entropy_at_298_K_J_per_mol_K": 289, "strongest_harmonic_infrared_bands_[cm⁻¹,km/mol]": [[982, 35], [1219, 42], [1331, 179], [2558, 161], [3132, 37]], "atoms_Å": "B 0.000 0.000 0.000; H 0.677 -0.490 -0.867; C 0.039 -0.641 1.418; H 0.971 -0.278 1.878; H 0.131 -1.729 1.409; H -0.776 -0.343 2.082; C -0.872 1.241 -0.353; H -1.757 0.836 -0.868; H -1.240 1.805 0.506; H -0.407 1.918 -1.073"}}, {"species": "HN=CHMe", "name": "ethanimine", "formula": "C2H5N", "smiles": "CC=N", "spin": "singlet"}], "run_times": ["search over shapes, conformers and spins, with the learned potential OrbMol-v2, 3 runs (8 to 18 atoms): 22 to 58 s each on 4 vCPUs (AMD EPYC).", "PBE0-D3(BJ) relaxations and vibrations, in the DFT code (18 atoms): 79 s on 8 vCPUs (AMD EPYC).", "single points in four functionals, with PBE0's charges and bond orders, in the DFT code, 2 runs (18 atoms): 61 to 66 s each on 8 vCPUs (AMD EPYC).", "PBE0-D3(BJ) relaxations and vibrations, in the DFT code, 2 runs (8 to 10 atoms): 12 to 80 s each on 4 vCPUs (AMD EPYC).", "single points in four functionals, with PBE0's charges and bond orders, in the DFT code, 2 runs (8 to 10 atoms): 27 to 29 s each on 4 vCPUs (AMD EPYC).", "CCSD(T) in a triple-zeta basis, and MP2 in a quadruple-zeta one, in the DFT code, 2 runs (18 atoms): 114 to 122 s each on 16 vCPUs (AMD EPYC).", "CCSD(T) in a triple-zeta basis, and MP2 in a quadruple-zeta one, in the DFT code, 2 runs (8 to 10 atoms): 8 to 14 s each on 8 vCPUs (AMD EPYC).", "search for the saddle point, with the learned potential OrbMol-v2 (18 atoms): 131 s on 4 vCPUs (AMD EPYC).", "PBE0-D3(BJ) saddle search and vibrations, in the DFT code (18 atoms): 169 s on 8 vCPUs (AMD EPYC)."]}